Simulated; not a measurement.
{"formula": "RbNa2Mn3(P2O7)2Cl", "space_group": "C2/c", "property": "altermagnetism and spin splitting", "method": {"name": "r²SCAN+U (U = 1.7 eV on Mn)", "program": "dft", "known_error": "Its classing of a given order agreed with a second analysis for all 137 antiferromagnets in our tests, so it is as sure as the calculated order and structure."}, "notes": ["These values belong to the calculated collinear order, which may well not be the real one, and another order would have others.", "The remaining notes are on the crystal's structure and ground state.", "In our tests on oxides of divalent Mn or Ni, the gap in r²SCAN with a U was mostly too narrow, by up to 1.8 eV.", "r²SCAN+U can choose the wrong magnetic order, or give one to a crystal that really has none."], "values": {"is_altermagnet": false, "largest_spin_moment_within_a_sphere_μB": 4.22, "best_other_order_less_best_altermagnet_meV_per_magnetic_atom": -5.5}, "structure": {"cell": {"a": 21.173, "b": 5.243, "c": 13.857, "beta": 119.55}, "sites": [["Rb", "4a", 0, 0, 0], ["Na", "8f", 0.2208, 0.0269, 0.1544], ["Mn", "4e", 0, 0.5522, 0.25], ["Mn", "8f", 0.1565, 0.0126, 0.8443], ["P", "8f", 0.1184, 0.4948, 0.6702], ["P", "8f", 0.1581, 0.4848, 0.4932], ["O", "8f", 0.0405, 0.5005, 0.6457], ["O", "8f", 0.1076, 0.4525, 0.0478], ["O", "8f", 0.1189, 0.3713, 0.8832], ["O", "8f", 0.1547, 0.2359, 0.7076], ["O", "8f", 0.1585, 0.1976, 0.4786], ["O", "8f", 0.1664, 0.2907, 0.2447], ["O", "8f", 0.2317, 0.4052, 0.0735], ["Cl", "4e", 0, 0.0403, 0.25]], "relaxed_in": "r²SCAN+U (U = 1.7 eV on Mn)", "starting_structure": "a measured one from the Crystallography Open Database"}, "ground_state": {"method": "r²SCAN+U", "program": "dft", "energy_above_hull_meV_per_atom": 0, "magnetic_order": "antiferromagnetic"}, "notes_on_the_results": {"notes": ["In the calculated order, spins are opposed in half of the Mn1–Mn2 pairs at 3.69 Å and in half at 4.15 Å. An element's sites are numbered as they come in the structure. The real crystal's pattern can be another.", "It isn't an altermagnet, since a translation takes one spin's atoms to the other's, which makes the two spins' bands the same at every k-point. Of the orders that were searched, the best altermagnet lies 5.5 meV per Mn higher. That compares the best order of each sort on the structure and k-points of the search's rougher runs, and so leaves out what each gains by relaxing."]}}